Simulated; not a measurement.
{"formula": "AgHgSF", "space_group": "Pmma", "property": "relaxed structure and formation energy", "method": {"name": "r²SCAN", "program": "dft", "known_error": "On compounds other than oxides and halides in our tests, it missed measured formation enthalpies by 0.06 eV per atom and volumes by 1.6% on average. Its competing phases and elements may have used any of our builds. Put on one zero, their energies agreed within 0.13 meV per atom in nine of ten, but about one magnetic run in fifty ended in another state."}, "notes": ["A learned potential took the relaxation's first steps, and DFT finished it. No distortion of lower symmetry was looked for, except any that an order of spins or orbitals brings, so the crystal may be unstable against one.", "The values with spin–orbit coupling rest on a further run, with no atom moved. All the others leave it out.", "The hull is built from a list of measured and predicted phases of these elements, in the same method. Most of those were relaxed by a learned potential and then loosely by DFT, which in a few left the potential's cell as it was.", "In our tests the cohesive energies of 22 transition metals missed by 0.4 eV per atom on average, and a compound carries its elements' errors in proportion.", "A label such as Hg1 counts that element's sites, in the structure's order.", "Our list of phases has no other structure of this formula, so none was compared.", "r²SCAN puts Cu's and Ag's filled d levels too high, so such a compound's gap is typically 0.6 to 1.1 eV too narrow, and can close."], "structure": {"cell": {"a": 9.167, "b": 4.658, "c": 8.131}, "sites": [["Ag", "4i", 0.0872, 0, 0.3164], ["Hg", "2b", 0, 0.5, 0], ["Hg", "2f", 0.25, 0.5, 0.6843], ["S", "4j", -0.0075, 0.5, 0.7114], ["F", "2e", 0.25, 0, 0.0817], ["F", "2e", 0.25, 0, 0.547]], "relaxed_in": "r²SCAN", "before_relaxation": {"source": "a calculated one, made by putting other elements into a structure from the Materials Project or the Crystallography Open Database and relaxing it with the learned potential PET-OMat", "space_group": "Pmma", "cell": {"a": 9.663, "b": 4.667, "c": 8.238}, "sites": [["Ag", "4i", 0.0819, 0, 0.3203], ["Hg", "2b", 0, 0.5, 0], ["Hg", "2f", 0.25, 0.5, 0.6838], ["S", "4j", 0.0021, 0.5, 0.7117], ["F", "2e", 0.25, 0, 0.1061], ["F", "2e", 0.25, 0, 0.5373]]}}, "values": {"formation_energy_eV_per_atom": -0.706, "energy_above_hull_meV_per_atom": 50, "cohesive_energy_eV_per_atom": 2.5, "band_gap_eV": 1.1, "gap_is_direct": false, "least_direct_gap_eV": 1.35, "density_g_per_cm3": 6.88, "volume_Å3_per_atom": 21.7, "magnetic_order": "none", "formation_energy_with_spin_orbit_eV_per_atom": -0.709, "band_gap_with_spin_orbit_eV": 1.11, "least_direct_gap_with_spin_orbit_eV": 1.35, "dimensions_of_bonding": 3, "is_polar": false, "nearest_neighbours_Å": {"Hg–S": 2.35, "Ag–F": 2.4}, "neighbours": {"Ag": "2 F at 2.40 and 2.42 Å, 2 S at 2.45 Å and 1 Ag at 2.99 Å [AgF₂S₂, with angles of 96, 103, 105 and 144°]", "Hg1": "2 S at 2.35 Å (180° apart)", "Hg2": "2 S at 2.37 Å and 2 F at 2.58 Å [HgS₂F₂, with angles of 92, 129 and 169°]", "S": "2 Hg at 2.35 and 2.37 Å and 2 Ag at 2.45 Å", "F1": "2 Ag at 2.42 Å (76° apart)", "F2": "2 Ag at 2.40 Å and 2 Hg at 2.58 Å"}, "shortest_distances_of_other_pairs_Å": {"Hg–Hg": 3.44, "Ag–Hg": 3.56}, "lowest_mixture_of_other_formulas": [{"formula": "Hg3S2F2", "space_group": "I2_13", "share_of_atoms": 0.583, "formation_energy_eV_per_atom": -0.899, "structure_is_from": "the Materials Project"}, {"formula": "Ag2S", "space_group": "Cmcm", "share_of_atoms": 0.167, "formation_energy_eV_per_atom": -0.125, "structure_is_from": "the Materials Project"}, {"formula": "Ag3SF2", "space_group": "Immm", "share_of_atoms": 0.167, "formation_energy_eV_per_atom": -0.845, "structure_is_from": "Alexandria"}, {"formula": "Ag2F", "space_group": "P-3m1", "share_of_atoms": 0.083, "formation_energy_eV_per_atom": -0.847, "structure_is_from": "the Materials Project"}], "energy_above_that_mixture_meV_per_atom": 50}, "notes_on_the_results": {"notes": ["Through its 2 S and 2 F, Ag shares an edge with 1 Ag, and corners with 2 Ag (Ag–S–Ag 144°) and 6 Hg. Through its 2 S, Hg1 shares corners with 4 Ag and 2 Hg (Hg–S–Hg 94°). Through its 2 S and 2 F, Hg2 shares corners with 8 Ag and 4 Hg (Hg–S/F–Hg 94 to 129°).", "The formation energy is relative to fcc Ag, solid Hg, orthorhombic S₈ and F₂ molecules.", "No moments survive from a start with parallel spins.", "The band gap is indirect, from a point near k = (0, 0.23, 0) to Γ. The least direct gap lies at a point near k = (0, 0.1, 0). Here k is in the reciprocal axes of the conventional cell."]}, "run_times": {"relaxation_and_ground_state": ["The learned potential PET-MAD, first guess at the structure, which DFT may not use (16 atoms): 9 s on 4 vCPUs (AMD EPYC).", "r²SCAN single point, 2 runs (16 atoms): 12 s (24 k-points) and 33 s (45 k-points, spin-polarised) on 4 vCPUs (Intel Xeon).", "r²SCAN relaxation, 3 runs (16 atoms): from 13 s (108 k-points, 2 steps) to 23 s (60 k-points, 8 steps) on 16 vCPUs (Intel Xeon), summing to 51 s.", "r²SCAN single point with band energies (16 atoms, 45 k-points, bands at 53 k-points): 16 s on 16 vCPUs (Intel Xeon).", "r²SCAN single point with band energies, 2 runs (16 atoms, 45 k-points): 26 s (bands at 22 k-points) and 33 s (bands at 18 k-points) on 4 vCPUs (Intel Xeon).", "r²SCAN+SOC single point with band energies (16 atoms, 24 k-points, bands at 15 k-points): 32 s on 16 vCPUs (Intel Xeon).", "Together these used 34 vCPU-minutes."]}}